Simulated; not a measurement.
{"formula": "ScNi4As2", "space_group": "P4_2/mnm", "property": "Raman spectrum", "method": {"name": "harmonic modes at Γ, from force constants by perturbation theory in r²SCAN", "program": "The DFT code, with our own scripts for the modes and their symmetries", "known_error": "In our tests on 8 metals, half of 23 measured Raman lines were met within 2.1%, but three were 13 to 15% off."}, "notes": ["Only a few kinds of bond are examined in naming a mode's motion, so it may also stretch others.", "The lines' areas aren't calculated.", "The k-points can move a metal's low modes far: in our tests a denser mesh raised one by half in one metal, and made a large imaginary one real in another."], "caution": "Some of these results are doubtful; see the notes after them.", "values": {"lines_allowed_by_symmetry": 12, "strongest_line_cm-1": null, "strongest_line_percent_of_area": null, "strongest_line_efficiency_1e-9_per_cm_per_sr": null, "total_efficiency_1e-9_per_cm_per_sr": null, "lines": [{"frequency_cm-1": 105, "symmetry": "B1g", "kinetic_energy_and_motion": "As 55%, Ni 45%"}, {"frequency_cm-1": 107, "symmetry": "A1g", "kinetic_energy_and_motion": "Ni 59%, As 41%"}, {"frequency_cm-1": 122, "symmetry": "Eg", "kinetic_energy_and_motion": "Ni 54%, As 46%"}, {"frequency_cm-1": 138, "symmetry": "B2g", "kinetic_energy_and_motion": "As 51%, Ni 49%"}, {"frequency_cm-1": 156, "symmetry": "B1g", "kinetic_energy_and_motion": "Ni 100%"}, {"frequency_cm-1": 184, "symmetry": "A1g", "kinetic_energy_and_motion": "As 54%, Ni 46%"}, {"frequency_cm-1": 190, "symmetry": "Eg", "kinetic_energy_and_motion": "Ni 100%"}, {"frequency_cm-1": 207, "symmetry": "B2g", "kinetic_energy_and_motion": "Ni 51%, As 49%"}, {"frequency_cm-1": 264, "symmetry": "B2g", "kinetic_energy_and_motion": "Ni 100%"}, {"frequency_cm-1": 273, "symmetry": "A1g", "kinetic_energy_and_motion": "Ni 95%"}, {"frequency_cm-1": 282, "symmetry": "Eg", "kinetic_energy_and_motion": "As 54%, Ni 46%; stretches Ni–As"}, {"frequency_cm-1": 294, "symmetry": "B1g", "kinetic_energy_and_motion": "Ni 55%, As 45%; stretches Ni–As"}], "optical_modes_by_where_symmetry_allows_them": {"Raman": "3A1g + 3B1g + 3B2g + 3Eg", "infrared": "2A2u + 7Eu", "neither Raman nor infrared": "A1u + 3A2g + 3B1u + B2u"}}, "structure": {"cell": {"a": 7.046, "c": 3.71}, "sites": [["Sc", "2a", 0, 0, 0], ["Ni", "8i", 0.1551, 0.589, 0], ["As", "4f", 0.2827, 0.2827, 0]], "relaxed_in": "r²SCAN", "starting_structure": "a calculated one from the Materials Project"}, "ground_state": {"method": "r²SCAN", "program": "dft", "energy_above_hull_meV_per_atom": 0, "magnetic_order": "none"}, "notes_on_the_results": {"notes": ["In r²SCAN the crystal has no gap, so any laser would be in resonance.", "A separate calculation of its harmonic spectrum, by frozen waves, found no imaginary mode at its own wavevectors."]}, "run_times": {"this_property": ["r²SCAN DFPT Γ-point phonons with their ground state (14 atoms, 450 k-points): 40 min on 16 vCPUs (AMD EPYC)."]}}